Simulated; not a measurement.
{"formula": "Li6HfZr2N6", "space_group": "P-31m", "property": "spin–orbit splittings at the band edges", "method": {"name": "r²SCAN with spin–orbit coupling", "program": "dft", "known_error": "In our tests on 11 semiconductors with no atom heavier than tellurium, r²SCAN's split-off energies were typically 5% under the measured ones (in Carrier and Wei, arXiv:cond-mat/0403409), while its gaps are usually too narrow, and its spin splittings have had only one test against measurement (Sakano et al., arXiv:1205.3005)."}, "notes": ["The bands, and so the gap, were made self-consistent with spin–orbit coupling, with no atom moved.", "The crystal has an inversion, which with time reversal keeps every level twofold, so no band's spins are split.", "The remaining notes are on the crystal's structure and ground state.", "The gap in r²SCAN is typically 20 to 30% too narrow, by our tests."], "values": {"r²SCAN_gap_without_the_coupling_eV": 2.16, "r²SCAN_gap_with_the_coupling_eV": 2.14, "valence_top_at": "Γ", "conduction_bottom_at": "L", "valence_spin_splitting_meV": 0, "valence_spin_splitting_coefficient_α_eV_Å": 0, "conduction_spin_splitting_meV": 0, "conduction_spin_splitting_coefficient_α_eV_Å": 0}, "structure": {"cell": {"a": 5.659, "c": 5.426}, "sites": [["Li", "6k", 0.3331, 0, 0.384], ["Hf", "1a", 0, 0, 0], ["Zr", "2c", "1/3", "2/3", 0], ["N", "6k", 0.3312, 0, 0.7774]], "relaxed_in": "r²SCAN", "starting_structure": "a calculated one, made by putting other elements into a structure from the Materials Project or the Crystallography Open Database and relaxing it with the learned potential PET-OMat"}, "ground_state": {"method": "r²SCAN", "program": "dft", "energy_above_hull_meV_per_atom": 1, "magnetic_order": "none"}, "notes_on_the_results": {"notes": ["Without the coupling, neither edge is a threefold level that lies clear of the other bands, so no split-off energy is given."]}, "run_times": {"this_property": ["r²SCAN+SOC single point with band energies (15 atoms, 80 k-points, with a search for the band edges over many further k-points): 10 s on 16 vCPUs (AMD EPYC)."]}}